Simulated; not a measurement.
{"formula": "KPaAs2", "space_group": "R-3m", "property": "spin–orbit splittings at the band edges", "method": {"name": "r²SCAN with spin–orbit coupling", "program": "dft", "known_error": "In our tests on 11 semiconductors with no atom heavier than tellurium, r²SCAN's split-off energies were typically 5% under the measured ones (in Carrier and Wei, arXiv:cond-mat/0403409), while its gaps are usually too narrow, and its spin splittings have had only one test against measurement (Sakano et al., arXiv:1205.3005)."}, "notes": ["The bands, and so the gap, were made self-consistent with spin–orbit coupling, with no atom moved.", "The crystal has an inversion, which with time reversal keeps every level twofold, so no band's spins are split.", "Coordinates of k are in the reciprocal axes of the conventional cell.", "The remaining notes are on the crystal's structure and ground state.", "Few compounds of Pa have been made, so a missing competing phase is likelier than usual.", "The gap in r²SCAN+rVV10 is typically 20 to 30% too narrow, by our tests."], "values": {"r²SCAN_gap_without_the_coupling_eV": 1.33, "r²SCAN_gap_with_the_coupling_eV": 1.23, "valence_top_at": "near k = (0.2, 0.19, 1.43)", "conduction_bottom_at": "near k = (0.19, 0, 1.5)", "valence_spin_splitting_meV": 0, "valence_spin_splitting_coefficient_α_eV_Å": 0, "conduction_spin_splitting_meV": 0, "conduction_spin_splitting_coefficient_α_eV_Å": 0}, "structure": {"cell": {"a": 4.253, "c": 22.55}, "sites": [["K", "3a", 0, 0, 0], ["Pa", "3b", 0, 0, 0.5], ["As", "6c", 0, 0, 0.2304]], "relaxed_in": "r²SCAN+rVV10", "starting_structure": "a calculated one from the Alexandria database"}, "ground_state": {"method": "r²SCAN+rVV10", "program": "dft", "energy_above_hull_meV_per_atom": 0, "magnetic_order": "none"}, "notes_on_the_results": {"notes": ["Without the coupling, neither edge is a threefold level that lies clear of the other bands, so no split-off energy is given."]}, "run_times": {"this_property": ["r²SCAN single point, 2 runs (4 atoms): 6 s (81 k-points) and 8 s (392 k-points) on 4 vCPUs (Intel Xeon).", "r²SCAN single point with band energies, 3 runs (4 atoms, 81 k-points): from 8 s (bands at 70 k-points) to 9 s (bands at 27 k-points) on 4 vCPUs (Intel Xeon), summing to 25 s.", "r²SCAN+SOC single point with band energies (4 atoms, 81 k-points, with a search for the band edges over many further k-points): 10 s on 16 vCPUs (Intel Xeon).", "Together these used 5.3 vCPU-minutes."]}}